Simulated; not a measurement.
{"formula": "Co4AuAl5", "space_group": "P4/mmm", "property": "magnetic ordering temperature, exchange couplings and magnons", "method": {"name": "r²SCAN linear response, with a classical Monte Carlo", "program": "The DFT code and UppASD 6.0.2"}, "notes": ["The spins are turned slightly, with all the electrons free to relax, and the energy is mapped on E = −Σ J e·e over pairs of unit vectors, so a positive J favours parallel spins.", "The model leaves out anisotropy, which can hold a collinear order against a small gain.", "The Curie–Weiss temperature is much rougher than an ordering temperature, and can have the wrong sign where couplings compete.", "A coupling's neighbours are the number of such pairs that an atom of its first site has, on average.", "An element's sites are numbered as they come in the structure.", "The values leave out spin–orbit coupling.", "The remaining notes are on the crystal's structure and ground state.", "r²SCAN puts the magnetic metals Cr, Fe and Co too low in energy beside many of their compounds, so one that has been made can seem unstable, most of all where that element is among its competing phases.", "r²SCAN can give a metal moments that are too large, or that the real one lacks, and can choose the wrong order."], "caution": "Some of these results are doubtful; see the notes after them.", "structure": {"cell": {"a": 2.851, "c": 15.186}, "sites": [["Co", "2g", 0, 0, 0.2186], ["Co", "2g", 0, 0, 0.407], ["Au", "1a", 0, 0, 0], ["Al", "1d", 0.5, 0.5, 0.5], ["Al", "2h", 0.5, 0.5, 0.1281], ["Al", "2h", 0.5, 0.5, 0.3142]], "relaxed_in": "r²SCAN", "starting_structure": "a calculated one from the Alexandria database"}, "values": {"neel_temperature_K": null, "mean_field_temperature_K": null, "curie_weiss_temperature_K": 13, "model_keeps_the_order": false, "magnon_bandwidth_meV": null, "mean_spins_with_what_they_induce_μB": {"Co1": 0.58, "Co2": 0.4}, "chief_couplings": [{"pair": "Co2–Co2", "distance_Å": 2.83, "neighbours": 1, "spins": "parallel", "J_meV": -1.8}, {"pair": "Co2–Co2", "distance_Å": 2.85, "neighbours": 2, "spins": "opposed", "J_meV": 1.2}, {"pair": "Co2–Co2", "distance_Å": 2.85, "neighbours": 2, "spins": "parallel", "J_meV": -0.6}, {"pair": "Co2–Co2", "distance_Å": 4.01, "neighbours": 4, "spins": "half opposed", "J_meV": -4.4}, {"pair": "Co2–Co2", "distance_Å": 4.03, "neighbours": 4, "spins": "opposed", "J_meV": -6.5}, {"pair": "Co2–Co2", "distance_Å": 5.7, "neighbours": 2, "spins": "parallel", "J_meV": 6.7}, {"pair": "Co2–Co2", "distance_Å": 5.7, "neighbours": 2, "spins": "parallel", "J_meV": 1.7}, {"pair": "Co1–Co1", "distance_Å": 2.85, "neighbours": 4, "spins": "half opposed", "J_meV": 12.4}, {"pair": "Co1–Co1", "distance_Å": 4.03, "neighbours": 4, "spins": "opposed", "J_meV": -5.9}, {"pair": "Co1–Co1", "distance_Å": 5.7, "neighbours": 4, "spins": "parallel", "J_meV": 6.2}, {"pair": "Co1–Co1", "distance_Å": 6.64, "neighbours": 1, "spins": "opposed", "J_meV": -12.8}, {"pair": "Co1–Co2", "distance_Å": 2.86, "neighbours": 1, "spins": "parallel", "J_meV": 6.1}, {"pair": "Co1–Co2", "distance_Å": 4.04, "neighbours": 4, "spins": "half opposed", "J_meV": -5.0}]}, "ground_state": {"method": "r²SCAN", "program": "dft", "energy_above_hull_meV_per_atom": 36, "magnetic_order": "antiferromagnetic"}, "notes_on_the_results": {"notes": ["The state that began with all its spins parallel has moments of quite other sizes, and lies 11 meV per spin above this order in r²SCAN, which is far less than in the model. So its spins don't follow the model, and none of these values can be relied on.", "In this calculation it is a metal.", "All of one atom's couplings add up to: Co1 +71.6, Co2 +51.1 meV. In such a sum each counts as positive where it favours this order. The model fades them out between 12 and 24 Å, and each sum is of the faded ones, though the chief couplings are given whole. Couplings that aren't listed change these sums markedly. Pairs that the crystal's symmetry relates have different couplings in this order, which no Heisenberg model on a rigid lattice would give. One cause may be that the order strains the cell, so that the pairs' lengths differ from those listed by up to 0.06 Å. The couplings are therefore averaged, and then add up to: Co1 +83.7, Co2 +58.7 meV. In the model, parallel spins lie 41 meV per spin above this order, with the structure held.", "In the model this order is stable against every small turn, so no spiral, canting or other order lies lower. That is for the averaged couplings. With those that were calculated, a small turn lowers this order's energy markedly, so a canted state or another order may lie lower.", "In a classical Monte Carlo (UppASD) it orders at 217 K, against 293 K in mean field. Moments this small change their size as they turn, which the model leaves out, so the temperatures may be wrong by a factor of two or more. Couplings that oppose this order cancel 41% of those that favour it. The Monte Carlo's figure is sensitive to errors in that share.", "Magnons, by UppASD's linear spin-wave theory without anisotropy: their band is 447 meV wide, and long waves travel at 120 km/s in the fastest direction. The long waves' speed in the slowest direction couldn't be settled. But the long waves depend too much on distant couplings for that to be given as a value. The higher magnons would be broadened by the electrons' spin flips. The model holds these small moments at a fixed size, so its magnons may be far off.", "Since the couplings that were calculated leave this order far from stable, neither its ordering temperatures nor its magnons count as values.", "The response is on a k-mesh of 364 points, with a smearing of 0.1 eV.", "A metal's distant couplings converge slowly. In our test on 142 metals of up to 16 atoms, by the force theorem, a k-mesh 1.5 times as fine, with the couplings faded out by 36 Å, changed the mean-field temperature by a median 1%. It changed those stiffnesses and magnon speeds that we would give as values by a median 3%, and one in ten by over 14%, and it reversed the order's stability against small turns in 9 of the metals.", "The remaining notes are on the crystal's structure and ground state.", "In its magnetic order, a distortion strains the crystal by up to 1.0%, which is averaged out in the structure that is given."]}, "run_times": {"this_property": ["r²SCAN single point (20 atoms, 60 k-points, spin-polarised, light settings): 30 s on 4 vCPUs (AMD EPYC).", "r²SCAN single point with exchange couplings (20 atoms, 364 k-points, spin-polarised): 19 min on 16 vCPUs (Intel Xeon).", "UppASD, classical Heisenberg Monte Carlo temperature scan with the model's ground state and spin waves (8 spins and 7,590 couplings per cell, supercells of some thousands of spins): 7.9 min on 4 vCPUs (AMD EPYC).", "Together these used 5.5 vCPU-hours."]}}